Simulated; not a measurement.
{"formula": "Na3CeSm2S6", "space_group": "C2/m", "property": "band gap", "method": {"name": "HSE06, without phonons or spin–orbit coupling", "program": "our DFT code", "known_error": "We have no test on such magnets, and in our tests on 44 magnetic insulators of 3d metals HSE06 missed the measured gap by 0.7 eV on average."}, "notes": ["Real 4f levels can lie within the gap, and absorb light below it.", "Coordinates of k are in the reciprocal axes of the conventional cell.", "The remaining notes are on the crystal's structure and ground state.", "Sm is calculated as trivalent, with its 4f electrons held in the core, so their moment and levels are left out. Its PAW file is pslibrary's, regenerated with an added f projector that was set by agreement with VASP.", "r²SCAN leaves the 4f electron of trivalent Ce at the Fermi level, which can make an insulator a metal. A partly filled 4f shell has several states in r²SCAN, and a calculation can end in one that is up to 0.1 eV per atom above the lowest. Sm's empty 4f level may really lie below the conduction band, and narrow the gap.", "r²SCAN can choose the wrong magnetic order, or give one to a crystal that really has none."], "structure": {"cell": {"a": 7.099, "b": 12.296, "c": 7.039, "beta": 109.65}, "sites": [["Na", "2a", 0, 0, 0], ["Na", "4g", 0, 0.3332, 0], ["Ce", "2d", 0, 0.5, 0.5], ["Sm", "4h", 0, 0.1667, 0.5], ["S", "4i", 0.24, 0, 0.7338], ["S", "8j", 0.2467, 0.3311, 0.7332]], "relaxed_in": "r²SCAN", "starting_structure": "a calculated one from the Alexandria database"}, "values": {"band_gap_eV": 2.84, "gap_type": "direct", "valence_top_at": "zone-boundary point k = (0, 1, 0)", "conduction_bottom_at": "zone-boundary point k = (0, 1, 0)", "least_direct_gap_eV": 2.84}, "ground_state": {"method": "r²SCAN", "program": "our DFT code", "energy_above_hull_meV_per_atom": 1, "band_gap_eV": 0.74, "magnetic_order_without_the_4f_moments_of_Sm": "ferromagnetic"}, "notes_on_the_results": {"notes": ["Both edges belong to the majority spin.", "The remaining notes are on the crystal's structure and ground state.", "The spins lie 7.0 Å or more apart and hardly couple, so they would be paramagnetic at all but the lowest temperatures."]}, "run_times": {"this_property": ["Our DFT code, HSE06 single point with band energies (12 atoms, 3×3×3 k-mesh, bands at 7 k-points, spin-polarised): 4.2 min on 16 vCPUs (Intel Xeon)."]}}